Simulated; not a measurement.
{"formula": "Tl2NpBr2Cl4", "space_group": "C2/m", "property": "Mössbauer parameters", "of": {"nucleus": "237Np"}, "method": {"name": "r²SCAN", "program": "dft", "known_error": "In our tests its isomer shifts missed 6 measured ones by 6 mm/s on average, of a range of 92."}, "notes": ["The parameters are for atoms at rest. They are calculated with harder PAW data than usual. Velocities are for the γ ray of 59.54 keV. They are calculated without the U, on the structure and in the magnetic order that r²SCAN+U gave. The coupling is eQVzz, for the ground level's tabulated quadrupole moment Q of +3886 mb (Stone, IAEA, INDC(NDS)-0833, 2021).", "The isomer shift is against NpAl₂, from the density at the nucleus by a straight line that is fitted to the measured shifts of 6 sites. So few sites, of which only one is in a metal, make the known error itself unsure. The one of Np(VI) was missed by 16 mm/s when it was left out of the fit. We haven't compared this nucleus's calculated couplings with measured ones.", "Spin–orbit coupling is left out, which can move the gradients at and beside Tl and Np. In our tests it moved some heavy elements' by next to nothing, and Bi's in Bi₂Se₃ by over half.", "The gradients are those of the magnetic state, whose order, uneven filling of the orbitals or slight distortion can give a site a gradient or an asymmetry that the structure's symmetry forbids.", "The remaining notes are on the crystal's structure and ground state.", "The ground state's moments on neptunium are the spins alone, without the orbital moments that spin–orbit coupling brings. The real moments on neptunium, and their order, may be quite different, or they may vanish.", "r²SCAN+U can choose the wrong magnetic order, or give one to a crystal that really has none."], "caution": "The crystal's structure or ground state is in some doubt; see the notes after the results.", "structure": {"cell": {"a": 13.158, "b": 7.262, "c": 7.632, "beta": 125.65}, "sites": [["Tl", "4i", 0.2411, 0, 0.7691], ["Np", "2a", 0, 0, 0], ["Br", "4i", 0.252, 0, 0.3397], ["Cl", "8j", 0.0468, 0.2498, 0.8101]], "relaxed_in": "r²SCAN+U (U = 1 eV on Np)", "starting_structure": "a calculated one from the Alexandria database"}, "values": {"sites": {"Np": {"isomer_shift_mm_per_s": -5, "quadrupole_coupling_mm_per_s": null}}}, "ground_state": {"method": "r²SCAN+U", "program": "dft", "energy_above_hull_meV_per_atom": 8, "magnetic_order": "ferromagnetic", "kind_of_order_is_decided_in_this_method": false}, "notes_on_the_results": {"notes": ["At Np the calculation gives a quadrupole coupling eQVzz of +24.27 mm/s, from Vzz = +12.4 towards a neighbouring Br and η = 0.81, with Vzz in 10²¹ V/m².", "No quadrupole coupling is given as a value, since the f shell may be partly filled, and this calculation can't be relied on for which of its orbitals are filled.", "No hyperfine field is given, since at Np it usually comes mostly from the 5f electrons' orbital moment, which needs spin–orbit coupling.", "The remaining notes are on the crystal's structure and ground state.", "The magnetic order is undecided, since the lowest states are too close to rank with confidence. The spins lie 7.3 Å or more apart and hardly couple, so they would be paramagnetic at all but the lowest temperatures.", "The gap depends on the order: in r²SCAN+U and on the same k-points, another state, with opposed spins and no net moment, has a gap that is 0.12 eV wider.", "The electrons with a U may settle in several states, and this is the lowest that a search found in this cell."]}, "run_times": {"this_property": ["r²SCAN single point (9 atoms, 36 k-points, spin-polarised): 63 s on 4 vCPUs (Intel Xeon).", "r²SCAN single point (9 atoms, 5×5×5 k-mesh, spin-polarised): 22 s on 16 vCPUs (Intel Xeon).", "r²SCAN single point with electric field gradients (9 atoms, 5×5×5 k-mesh, spin-polarised, 800 eV cutoff): 2.3 min on 16 vCPUs (Intel Xeon).", "Together these used 46 vCPU-minutes."]}}